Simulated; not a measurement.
{"formula": "N2O3", "space_group": "P2_12_12_1", "property": "effective masses", "method": {"name": "r²SCAN+rVV10 without spin–orbit coupling or phonons, as the bare bands' conductivity masses, averaged over each edge's carriers at 300 K", "program": "The DFT code and BoltzTraP2 26.3.1"}, "notes": ["A carrier's mass is the harmonic mean over directions.", "The distance to the next band is the least at one k-point, among the states within 0.1 eV of the edge.", "A density-of-states mass gives the effective density of states at 300 K, and can lie under the conductivity mass where a band isn't parabolic.", "Coordinates of k are in the reciprocal axes of the conventional cell."], "caution": "Some of these results are doubtful; see the notes after them.", "structure": {"cell": {"a": 5.014, "b": 6.192, "c": 8.493}, "sites": [["N", "4a", 0.0824, 0.006, 0.3463], ["N", "4a", 0.0829, 0.8505, 0.877], ["O", "4a", 0.0236, 0.4066, 0.5022], ["O", "4a", 0.0052, 0.72, 0.7819], ["O", "4a", 0.0646, 0.8911, 0.4482]], "relaxed_in": "r²SCAN+rVV10", "starting_structure": "a calculated one from the Materials Project"}, "values": {"electron_mass_mₑ": 13, "electron_masses_by_direction_mₑ": {"along b": 10, "along c": 14, "along a": 17}, "electron_density_of_states_mass_mₑ": 10, "effective_density_of_conduction_states_at_300_K_per_cm3": 8.5e+20, "conduction_bottom_at": "Γ", "distance_to_the_next_conduction_band_eV": 0.0, "hole_mass_mₑ": 5.6, "hole_masses_by_direction_mₑ": {"along a": 3.9, "along b": 4.3, "along c": 20}, "hole_density_of_states_mass_mₑ": 9.1, "effective_density_of_valence_states_at_300_K_per_cm3": 6.9e+20, "valence_top_at": "near k = (0, 0.33, 0)", "distance_to_the_next_valence_band_eV": 0.0}, "ground_state": {"method": "r²SCAN+rVV10", "program": "dft", "energy_above_hull_meV_per_atom": 168, "magnetic_order": "none"}, "notes_on_the_results": {"notes": ["The gap of these bands, 1.43 eV, is well under HSE06's with spin–orbit coupling, 2.73, so their edges may be other states than the real ones, or have other shapes.", "The remaining notes are on the crystal's structure and ground state.", "Learned potentials relaxed some other structures of this formula and put them higher, and DFT didn't calculate them, so one may still be lower.", "In our tests on crystals of molecules, so narrow a gap in r²SCAN+rVV10 was typically 25 to 40% narrower than HSE06's, which may itself be too narrow."], "on_the_method": {"known_error": "We have no test on crystals of molecules or on bands as narrow as its electrons' and holes', whose masses depend strongly on the functional, and whose real carriers often hop as small polarons."}}, "run_times": {"this_property": ["r²SCAN+rVV10 single point with band energies, 5 runs (20 atoms, 36 k-points): from 8 s (bands at 48 k-points) to 39 s (bands at 320 k-points) on 16 vCPUs, summing to 1.9 min.", "r²SCAN+rVV10 single point with band energies (20 atoms, 36 k-points, bands at 1 k-point): 26 s on 4 vCPUs (AMD EPYC).", "BoltzTraP2, band interpolation and Boltzmann transport (20 atoms, 8 bands, 331 irreducible k-points): 5 s on 4 vCPUs (AMD EPYC).", "Together these used 32 vCPU-minutes."]}}